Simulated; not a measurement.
{"formula": "AgI", "space_group": "P6_3mc", "property": "the elastic constants, and the bulk, shear and Young's moduli", "method": {"name": "small strains, starting from the crystal as relaxed in PBE+D3", "program": "our DFT code", "run_in": "PBE+D3", "as_run": ["Our DFT code strained the relaxed crystal, in PBE+D3."], "in_general": "The cell is strained slightly along each independent direction, its atoms are relaxed, and the elastic constants are read from the stresses, in the ground state's own method and magnetic order. The moduli are Hill's means for a dense polycrystal at 0 K. They say how a perfect crystal gives at first, and nothing of when it yields or breaks. Our DFT code, VASP or ABINIT gives the forces and stresses, and our own scripts fit the constants to them. Outside our DFT code they also relax the atoms, and they correct VASP's stress for its cutoff."}, "notes": ["Our DFT code strained the relaxed crystal, in PBE+D3."], "values": {"bulk_modulus_in_GPa": 31, "shear_modulus_in_GPa": 4, "Young's_modulus_in_GPa": 13}, "structure": {"cell": {"a": 4.591, "c": 7.531}, "sites": [["Ag", "2b", "1/3", "2/3", 0], ["I", "2b", "1/3", "2/3", 0.3736]], "relaxed_in": "PBE+D3", "starting_structure": "a measured one from the Crystallography Open Database"}, "notes_on_the_results": {"notes": ["Elastic constants in GPa (atoms relaxed under strains of about 1%, x along a and y in the plane of a and b): C₁₁ = 36.8, C₁₂ = 29.1, C₁₃ = 26.8, C₃₃ = 43.2, C₄₄ = 3.7.", "A polycrystal, by Hill's mean: bulk modulus 31.3 GPa, shear modulus 4.4 GPa, Young's modulus 12.5 GPa, Poisson's ratio 0.43."]}, "run_times": {"this_calculation": ["Our DFT code, PBE+D3 relaxation in a fixed cell for the elastic constants, 5 runs (4 atoms, 196 k-points): from 4 s (2 steps) to 38 s (3 steps) on 4 vCPUs, summing to 69 s."]}}